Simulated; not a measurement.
{"subject": "Diffusion of Pb along the coincidence interface of Mo(110) with Ti-terminated TiN(111)", "series": ["Solutes and the host's own atoms diffusing along the coincidence interface of Mo(110) with Ti-terminated TiN(111), in which the moving element changes", "Diffusion of Pb along interfaces of Mo (bcc), in which the liner or cap changes"], "method": "Plane-wave PAW r²SCAN in our DFT code, at a cutoff of 510 eV, with no spin–orbit coupling, zero-point energy, tunnelling or entropy. The periodic cell has 175 sites and one defect, 7.7 Å from its images. Its size is fixed, as are the atoms at its second interface, 13.5 Å away through the Mo and 9.6 Å on the other side. The perfect crystal's cell has 128 sites, and meshes that are about as dense. A learned potential proposed the defect's forms and the hops between them, some of several atoms at once, from 4.5 Å into the Mo, where heights are negative, to 1.0 Å beyond the interface. The guest wasn't tried on the sites of the TiN or inside that, where it may lie lower. An optimiser of ours then relaxed on r²SCAN's forces the forms that might be lowest, and the forms and saddles of the lowest routes, aiming at 0.03 eV/Å, on 4 k-points and with a Gaussian smearing of 0.25 eV. Those runs had no spin. It passed by those of the host's hops that the potential, corrected by the case's DFT results, put about 0.3 eV or more under their route's top. Hops in which atoms pass from site to site in a ring round the cell were left out. Each relaxed hop was traced from end to end, in steps that move no atom by more than about 1 Å, so a short one may have no points but its ends and its top. No frequencies were calculated. Each energy is a single point on 24 k-points, with a search for lower electronic states, extrapolated from a smearing of 0.15 eV. There the program solves a few k-points and interpolates to the rest, and the search's trials take a coarser mesh. The other methods are such single points on r²SCAN's deciding structures, on 24 k-points, scaled to their own volume of Mo: PBEsol (480 eV, lengths × 0.9932) and RPBE (480 eV, lengths × 1.008). Lengths, charges and moments are r²SCAN's. A route is a chain of hops that carries Pb on without end, at least partly along the named direction, and its migration barrier is its highest point over that defect's lowest form. A guest and its vacancy or extra atom travel together, within about half the cell's width, so routes on which they part are left out. Each activation energy counts from the lowest state in its own cell, so where the interface binds the mover it can have a higher one than the crystal and still carry more. An activation energy adds the cost of forming that defect from the lowest state of Pb in the same cell, with the host's atoms taken from or given to the perfect crystal.", "known_errors": "In random cases without a gap, a second search, twice as hard and on another potential, changed the easiest direction's value by 0.03 eV on average (2% of the mean value), and by over 0.1 eV in 4 of 32, and the other direction's by 0.02 eV on average (1% of the mean value), and by over 0.1 eV in 3 of 32. In tests, mostly of metals' grain boundaries, a new search in a cell of about twice the area changed the easiest direction's value by 0.15 eV on average (8% of the mean value), and by over 0.1 eV in 7 of 12, and the other direction's by 0.13 eV on average (6% of the mean value), and by over 0.1 eV in 3 of 11. One ordered boundary or interface at 0 K isn't a real one, which is more disordered and has many routes.", "lab_check": "This sort missed its lab check, of activation energies along wires' interfaces. Differences between liners or caps were off by 0.39 eV, or 128% of their measured size. Real liners and caps are often amorphous, and ours are crystals.", "clean_interface": {"method": "r²SCAN", "surface_cells_of_wire_and_partner": [14, 13], "angle_between_their_shortest_lattice_vectors_deg": 0.8, "wire_strain_percent": 0, "partner_principal_strains_percent": [0.2, -2.7], "wire_thickness_A": 13.5, "partner_thickness_A": 9.7, "wire_atoms_in_a_full_layer": 14, "wire_atoms_added_at_the_interface": 0, "wires_outer_layers": [{"atoms": 14, "spacing_from_the_partners_first_layer_A": 2.35}], "pairs_across_the_interface": {"Mo-N": {"shortest_A": 3.59}, "Mo-Ti": {"shortest_A": 2.71, "within_3.77_A": {"pairs_per_nm2": 51.9, "mean_A": 3.07}}}, "work_of_separation_J_m2": 5.09, "work_of_parting_one_layer_within_the_wire_J_m2": 6.05, "found_by": "learned potentials' searches over translations and the number of the wire's atoms, with the lowest forms relaxed in r²SCAN. The orientation and termination were chosen, and the interface was kept sharp."}, "in_the_perfect_crystal": [{"defect": "Pb on a site", "searched": {"PET-MAD": {"starts": 5, "forms": 1}, "r²SCAN": {"forms": 1}}, "forms": [{"form": "A", "Pb": {"neighbours_A": {"Mo": [2.82, 2.82, 2.82, 2.82, 2.82, 2.82, 2.82, 2.83, 3.15, 3.15, 3.15, 3.15, 3.15, 3.15]}, "next_atom_beyond_those_A": 4.47, "Voronoi_volume_A3": 16.9, "from_the_nearest_Mo_site_A": 0.0, "Bader_charge_e": -0.39}, "over_the_lowest_form_eV": {"r²SCAN": 0.0}}], "lowest_form_over_the_lowest_state_of_Pb_here_eV": {"r²SCAN": 0.0, "PBEsol": 0.0, "RPBE": 0.0}}, {"defect": "Pb in place of Mo, with one Mo vacancy", "searched": {"PET-MAD": {"starts": 25, "forms": 6, "paths": 14}, "r²SCAN": {"forms": 2, "paths": 2}}, "forms": [{"form": "A", "Pb": {"neighbours_A": {"Mo": [2.76, 2.76, 2.76, 2.92, 2.92, 2.93, 2.97, 2.97, 2.97, 3.12, 3.37, 3.37, 3.37]}, "next_atom_beyond_those_A": 4.13, "Voronoi_volume_A3": 19.2, "from_the_nearest_Mo_site_A": 0.39, "Bader_charge_e": -0.33}, "emptiest_Mo_site_before_it_was_emptied": {"neighbours_A": {"Mo": [2.73, 2.73, 2.73, 2.73, 2.73, 2.73, 2.73, 2.73, 3.15, 3.15, 3.15, 3.15, 3.15, 3.15]}, "next_atom_beyond_those_A": 4.46, "Voronoi_volume_A3": 15.6}, "nearest_atom_to_that_site_now_A": 2.34, "Pb_to_that_A": 2.34, "over_the_lowest_form_eV": {"r²SCAN": 0.0}}, {"form": "B", "Pb": {"neighbours_A": {"Mo": [2.82, 2.82, 2.82, 2.82, 2.82, 2.83, 2.84, 2.84, 3.13, 3.13, 3.14, 3.14, 3.17, 3.17]}, "next_atom_beyond_those_A": 4.46, "Voronoi_volume_A3": 16.9, "from_the_nearest_Mo_site_A": 0.03, "Bader_charge_e": -0.38}, "emptiest_Mo_site_before_it_was_emptied": {"neighbours_A": {"Mo": [2.73, 2.73, 2.73, 2.73, 2.73, 2.73, 2.73, 2.73, 3.15, 3.15, 3.15, 3.15, 3.15, 3.15]}, "next_atom_beyond_those_A": 4.46, "Voronoi_volume_A3": 15.6}, "nearest_atom_to_that_site_now_A": 2.67, "Pb_to_that_A": 4.43, "over_the_lowest_form_eV": {"r²SCAN": 0.93}}], "lowest_form_over_the_lowest_state_of_Pb_here_eV": {"r²SCAN": 2.08, "PBEsol": 2.03, "RPBE": 1.83}, "main_hops": [{"hop": 1, "between_forms": ["A", "A"], "atoms_that_move_A": [["Pb", 1.96]], "Pb_at_the_top": {"neighbours_A": {"Mo": [2.74, 2.74, 2.74, 2.74, 2.75, 2.75]}, "next_atom_beyond_those_A": 3.42, "Voronoi_volume_A3": 20.6, "Bader_charge_e": -0.2}, "top_over_its_two_ends_eV": {"r²SCAN": [0.34, 0.34]}, "top_over_the_lowest_form_eV": {"r²SCAN": 0.34}}, {"hop": 2, "between_forms": ["A", "B"], "atoms_that_move_A": [["Mo", 2.67]], "Mo_at_the_top": {"neighbours_A": {"Mo": [2.61, 2.68, 2.69, 2.7, 2.71, 2.82, 3.15, 3.15], "Pb": [3.05]}, "next_atom_beyond_those_A": 3.6, "Voronoi_volume_A3": 19.2, "Bader_charge_e": 0.11}, "top_over_its_two_ends_eV": {"r²SCAN": [1.87, 0.95]}, "top_over_the_lowest_form_eV": {"r²SCAN": 1.87}}], "lowest_route_in_any_direction": {"hops_in_a_repeat": 7, "repeat_A": 2.74, "highest_hop": 2, "migration_barrier_eV": {"r²SCAN": 1.87, "PBEsol": 1.77, "RPBE": 1.71}}}, {"defect": "Pb as an interstitial, or on a site beside an interstitial Mo atom", "not_calculated": "The learned potential put this defect's forms, and any routes that it found, over 1 eV above another's."}], "at_the_interface": [{"defect": "Pb on a site", "searched": {"PET-MAD": {"starts": 44, "forms": 28}, "r²SCAN": {"forms": 7}}, "forms": [{"form": "A", "Pb": {"height_A": -1.06, "neighbours_A": {"Ti": [2.76, 2.93, 2.98], "Mo": [2.82, 2.85, 2.85, 2.85, 2.87, 2.92, 3.09, 3.16, 3.21, 3.24]}, "next_atom_beyond_those_A": 3.72, "Voronoi_volume_A3": 17.5, "from_the_nearest_Mo_site_A": 0.13, "Bader_charge_e": -0.75}, "over_the_lowest_form_eV": {"r²SCAN": 0.0}}, {"form": "B", "Pb": {"height_A": -1.06, "neighbours_A": {"Ti": [2.78, 2.82, 3.18], "Mo": [2.84, 2.85, 2.86, 2.86, 2.87, 2.93, 3.14, 3.19, 3.2, 3.26]}, "next_atom_beyond_those_A": 3.59, "Voronoi_volume_A3": 17.7, "from_the_nearest_Mo_site_A": 0.13, "Bader_charge_e": -0.73}, "over_the_lowest_form_eV": {"r²SCAN": 0.04}}, {"form": "C", "Pb": {"height_A": -1.09, "neighbours_A": {"Ti": [2.73, 2.98, 3.06], "Mo": [2.81, 2.81, 2.82, 2.84, 2.87, 2.91, 3.11, 3.19, 3.2, 3.22], "N": [3.46]}, "next_atom_beyond_those_A": 3.96, "Voronoi_volume_A3": 17.4, "from_the_nearest_Mo_site_A": 0.12, "Bader_charge_e": -0.7}, "over_the_lowest_form_eV": {"r²SCAN": 0.07}}], "lowest_form_over_the_lowest_state_of_Pb_here_eV": {"r²SCAN": 0.0, "PBEsol": 0.0, "RPBE": 0.0}}, {"defect": "Pb in place of Mo, with one Mo vacancy", "searched": {"PET-MAD": {"starts": 312, "forms": 288, "paths": 529}, "r²SCAN": {"forms": 24, "paths": 15, "further_tops_looked_at": 26}}, "forms": [{"form": "A", "Pb": {"height_A": -1.07, "neighbours_A": {"Ti": [2.78, 2.83, 3.23], "Mo": [2.78, 2.79, 2.94, 2.97, 2.99, 3.07, 3.24]}, "next_atom_beyond_those_A": 3.5, "Voronoi_volume_A3": 20.4, "from_the_nearest_Mo_site_A": 0.51, "Bader_charge_e": -0.71}, "emptiest_Mo_site_before_it_was_emptied": {"height_A": -1.21, "neighbours_A": {"Mo": [2.68, 2.68, 2.69, 2.71, 2.74, 2.75, 3.12, 3.14, 3.19, 3.22], "Ti": [2.73, 3.05, 3.12]}, "next_atom_beyond_those_A": 3.61, "Voronoi_volume_A3": 16.2}, "nearest_atom_to_that_site_now_A": 2.2, "Pb_to_that_A": 2.2, "over_the_lowest_form_eV": {"r²SCAN": 0.0}}, {"form": "B", "Pb": {"height_A": -1.07, "neighbours_A": {"Ti": [2.75, 2.85, 3.33, 3.43], "Mo": [2.77, 2.79, 2.94, 2.96, 3.0, 3.06, 3.24]}, "next_atom_beyond_those_A": 3.52, "Voronoi_volume_A3": 20.3, "from_the_nearest_Mo_site_A": 0.61, "Bader_charge_e": -0.7}, "emptiest_Mo_site_before_it_was_emptied": {"height_A": -1.2, "neighbours_A": {"Mo": [2.66, 2.69, 2.71, 2.71, 2.73, 2.75, 3.13, 3.14, 3.15, 3.22], "Ti": [2.72, 3.0, 3.15]}, "next_atom_beyond_those_A": 3.6, "Voronoi_volume_A3": 16.1}, "nearest_atom_to_that_site_now_A": 2.11, "Pb_to_that_A": 2.11, "over_the_lowest_form_eV": {"r²SCAN": 0.01}}, {"form": "C", "Pb": {"height_A": -1.07, "neighbours_A": {"Mo": [2.79, 2.8, 2.93, 2.99, 3.0, 3.06, 3.21, 3.48], "Ti": [2.81, 2.82, 3.14]}, "next_atom_beyond_those_A": 3.6, "Voronoi_volume_A3": 20.4, "from_the_nearest_Mo_site_A": 0.41, "Bader_charge_e": -0.71}, "emptiest_Mo_site_before_it_was_emptied": {"height_A": -1.19, "neighbours_A": {"Mo": [2.68, 2.7, 2.72, 2.73, 2.74, 2.76, 3.12, 3.15, 3.2, 3.22], "Ti": [2.74, 2.94, 3.27]}, "next_atom_beyond_those_A": 3.61, "Voronoi_volume_A3": 16.4}, "nearest_atom_to_that_site_now_A": 2.31, "Pb_to_that_A": 2.31, "over_the_lowest_form_eV": {"r²SCAN": 0.07}}, {"form": "D", "Pb": {"height_A": -1.1, "neighbours_A": {"Mo": [2.79, 2.8, 2.87, 2.98, 3.0, 3.04, 3.11, 3.37, 3.43], "Ti": [2.84, 2.84, 3.05], "N": [3.45]}, "next_atom_beyond_those_A": 3.88, "Voronoi_volume_A3": 19.7, "from_the_nearest_Mo_site_A": 0.34, "Bader_charge_e": -0.67}, "emptiest_Mo_site_before_it_was_emptied": {"height_A": -1.17, "neighbours_A": {"Mo": [2.68, 2.71, 2.72, 2.74, 2.75, 2.76, 3.09, 3.13, 3.15, 3.17], "Ti": [2.71, 2.83, 3.32]}, "next_atom_beyond_those_A": 3.59, "Voronoi_volume_A3": 16.0}, "nearest_atom_to_that_site_now_A": 2.39, "Pb_to_that_A": 2.39, "over_the_lowest_form_eV": {"r²SCAN": 0.25}}, {"form": "E", "Pb": {"height_A": -1.08, "neighbours_A": {"Ti": [2.72, 2.91, 3.15], "Mo": [2.77, 2.81, 2.92, 2.96, 2.97, 3.07, 3.18]}, "next_atom_beyond_those_A": 3.46, "Voronoi_volume_A3": 20.3, "from_the_nearest_Mo_site_A": 0.63, "Bader_charge_e": -0.65}, "emptiest_Mo_site_before_it_was_emptied": {"height_A": -1.17, "neighbours_A": {"Mo": [2.7, 2.72, 2.73, 2.73, 2.76, 2.77, 3.13, 3.16, 3.19, 3.22], "Ti": [2.78, 2.85]}, "next_atom_beyond_those_A": 3.43, "Voronoi_volume_A3": 16.5}, "nearest_atom_to_that_site_now_A": 2.08, "Pb_to_that_A": 2.08, "over_the_lowest_form_eV": {"r²SCAN": 0.25}}, {"form": "F", "Pb": {"height_A": -1.06, "neighbours_A": {"Ti": [2.78, 2.8, 3.22, 3.52], "Mo": [2.8, 2.82, 2.93, 2.98, 3.01, 3.04, 3.14, 3.28, 3.51], "N": [3.55]}, "next_atom_beyond_those_A": 3.98, "Voronoi_volume_A3": 19.1, "from_the_nearest_Mo_site_A": 0.52, "Bader_charge_e": -0.78}, "emptiest_Mo_site_before_it_was_emptied": {"height_A": -1.2, "neighbours_A": {"Mo": [2.66, 2.69, 2.71, 2.71, 2.73, 2.75, 3.13, 3.14, 3.15, 3.22], "Ti": [2.72, 3.0, 3.15]}, "next_atom_beyond_those_A": 3.6, "Voronoi_volume_A3": 16.1}, "nearest_atom_to_that_site_now_A": 1.61, "Pb_to_that_A": 3.59, "host_atoms_well_off_their_sites": 1, "over_the_lowest_form_eV": {"r²SCAN": 0.71}}, {"form": "G", "Pb": {"height_A": -1.13, "neighbours_A": {"Ti": [2.76, 2.97, 3.13], "Mo": [2.79, 2.83, 2.85, 2.85, 2.88, 2.89, 3.17, 3.19, 3.22]}, "next_atom_beyond_those_A": 3.5, "Voronoi_volume_A3": 18.1, "from_the_nearest_Mo_site_A": 0.1, "Bader_charge_e": -0.78}, "emptiest_Mo_site_before_it_was_emptied": {"height_A": -3.39, "neighbours_A": {"Mo": [2.66, 2.72, 2.72, 2.73, 2.73, 2.73, 2.74, 2.76, 3.12, 3.14, 3.14, 3.14, 3.15, 3.15]}, "next_atom_beyond_those_A": 4.38, "Voronoi_volume_A3": 15.5}, "nearest_atom_to_that_site_now_A": 2.66, "Pb_to_that_A": 3.13, "over_the_lowest_form_eV": {"r²SCAN": 1.31}}], "lowest_form_over_the_lowest_state_of_Pb_here_eV": {"r²SCAN": 1.82, "PBEsol": 1.81, "RPBE": 1.57}, "main_hops": [{"hop": 1, "between_forms": ["E", "F"], "atoms_that_move_A": [["Mo", 2.74], ["Mo", 1.23], ["Pb", 1.12]], "Pb_at_the_top": {"height_A": -1.08, "neighbours_A": {"Ti": [2.71, 3.02, 3.06], "Mo": [2.78, 2.81, 2.81, 2.84, 2.86, 2.97, 3.01, 3.41, 3.47], "N": [3.47]}, "next_atom_beyond_those_A": 3.93, "Voronoi_volume_A3": 18.3, "Bader_charge_e": -0.71}, "top_over_its_two_ends_eV": {"r²SCAN": [1.63, 1.16]}, "top_over_the_lowest_form_eV": {"r²SCAN": 1.87}}, {"hop": 2, "between_forms": ["one that isn't listed", "one that isn't listed"], "atoms_that_move_A": [["Mo", 2.73]], "Mo_at_the_top": {"height_A": -2.13, "neighbours_A": {"Mo": [2.6, 2.61, 2.62, 2.77, 2.82], "Pb": [2.75]}, "next_atom_beyond_those_A": 3.11, "Voronoi_volume_A3": 19.6, "Bader_charge_e": 0.04}, "top_over_the_lowest_form_eV": {"r²SCAN": 2.03}}, {"hop": 3, "between_forms": ["one that isn't listed", "one that isn't listed"], "atoms_that_move_A": [["Mo", 2.72]], "Mo_at_the_top": {"height_A": -2.06, "neighbours_A": {"Mo": [2.54, 2.59, 2.65, 2.85, 2.9, 2.92], "Pb": [2.77]}, "next_atom_beyond_those_A": 3.3, "Voronoi_volume_A3": 19.6, "Bader_charge_e": 0.02}, "top_over_the_lowest_form_eV": {"r²SCAN": 2.08}}, {"hop": 4, "between_forms": ["one that isn't listed", "one that isn't listed"], "atoms_that_move_A": [["Mo", 2.82]], "Mo_at_the_top": {"height_A": -2.4, "neighbours_A": {"Mo": [2.57, 2.58, 2.74, 2.75, 2.77], "Pb": [2.79]}, "next_atom_beyond_those_A": 3.23, "Voronoi_volume_A3": 19.8, "Bader_charge_e": 0.12}, "top_over_the_lowest_form_eV": {"r²SCAN": 2.11}}, {"hop": 5, "between_forms": ["G", "D"], "atoms_that_move_A": [["Mo", 2.73]], "Mo_at_the_top": {"height_A": -2.13, "neighbours_A": {"Mo": [2.6, 2.61, 2.63, 2.75, 2.77], "Pb": [2.75]}, "next_atom_beyond_those_A": 3.1, "Voronoi_volume_A3": 19.5, "Bader_charge_e": 0.04}, "top_over_its_two_ends_eV": {"r²SCAN": [0.81, 1.87]}, "top_over_the_lowest_form_eV": {"r²SCAN": 2.12}}], "lowest_route_along_[-111]": {"hops_in_a_repeat": 18, "repeat_A": {"[-111]": 7.28, "[1-12]": 2.57}, "highest_hop": 5, "migration_barrier_eV": {"r²SCAN": 2.12, "PBEsol": 2.01, "RPBE": 1.97}}, "lowest_route_along_[1-12]": {"hops_in_a_repeat": 18, "repeat_A": {"[-111]": 7.28, "[1-12]": 2.57}, "highest_hop": 5, "migration_barrier_eV": {"r²SCAN": 2.12, "PBEsol": 2.01, "RPBE": 1.97}}}, {"defect": "Pb as an interstitial, or on a site beside an interstitial Mo atom", "not_calculated": "The learned potential put this defect's forms, and any routes that it found, over 1 eV above another's."}], "result": {"in the perfect crystal": {"carried_in_r²SCAN_by": "Pb in place of Mo, with one Mo vacancy", "activation_energy_eV": {"r²SCAN": 3.96, "PBEsol": 3.81, "RPBE": 3.54}}, "along [-111]": {"carried_in_r²SCAN_by": "Pb in place of Mo, with one Mo vacancy", "activation_energy_eV": {"r²SCAN": 3.94, "PBEsol": 3.82, "RPBE": 3.54}}, "along [1-12]": {"carried_in_r²SCAN_by": "Pb in place of Mo, with one Mo vacancy", "activation_energy_eV": {"r²SCAN": 3.94, "PBEsol": 3.82, "RPBE": 3.54}}, "segregation_energy_eV_negative_if_bound": {"r²SCAN": -1.05, "PBEsol": -1.03, "RPBE": -0.97}, "easiest_top_over_the_lowest_state_in_the_perfect_crystal_eV": {"r²SCAN": 2.89, "PBEsol": 2.79, "RPBE": 2.57}, "easiest_direction_less_the_perfect_crystal_eV": {"r²SCAN": -0.01, "PBEsol": 0.01, "RPBE": 0.01}, "agreement": "In r²SCAN, PBEsol and RPBE the difference is within 0.05 eV of zero.", "with_the_segregation_energy_counted": {"about": "That difference plus the segregation energy is the change in the activation energy of the flux of Pb, while it's dilute and in equilibrium with the perfect crystal. A strongly bound one soon fills its sites, and then gains less.", "easiest_direction_less_the_perfect_crystal_eV": {"r²SCAN": -1.06, "PBEsol": -1.02, "RPBE": -0.96}, "agreement": "The methods agree on the sign. In r²SCAN, PBEsol and RPBE that flux has a lower activation energy along the interface. They span 0.10 eV, or 9% of the largest."}, "second_code": "On the same structures and the relaxations' k-points, r²SCAN gives the easiest route a migration barrier of 2.14 eV in our DFT code and 2.15 eV in VASP, 0% apart.", "log10_rates": {"about": "The common logarithm of (kT/h) exp(−E/kT), per second, with that activation energy as E. The prefactor is assumed, and entropies and correlation are left out, so it may be off by a few powers of ten.", "at_100_C": {"easiest direction": {"r²SCAN": -40.3, "PBEsol": -38.7, "RPBE": -34.9, "spread": 5.4}, "perfect crystal": {"r²SCAN": -40.6, "PBEsol": -38.6, "RPBE": -34.9, "spread": 5.7}}, "at_400_C": {"easiest direction": {"r²SCAN": -16.4, "PBEsol": -15.5, "RPBE": -13.4, "spread": 3.0}, "perfect crystal": {"r²SCAN": -16.5, "PBEsol": -15.4, "RPBE": -13.4, "spread": 3.1}}}}, "structures": {"of": "Pb in place of Mo, with one Mo vacancy, at the interface, relaxed in r²SCAN", "cell_A": [[7.2762, 2.5725, 0.0], [-1.819, 12.8626, 0.0], [1.4082, 1.3979, 23.1221]], "interface_at_z_A": 11.56, "symbols": "N N N N N N N N N N N N N Ti Ti Ti Ti Ti Ti Ti Ti Ti Ti Ti Ti Ti Mo Mo Mo Mo Mo Mo Mo Mo Mo Mo Mo Mo Mo Mo Ti Ti Ti Ti Ti Ti Ti Ti Ti Ti Ti Ti Ti N N N N N N N N N N N N N Ti Ti Ti Ti Ti Ti Ti Ti Ti Ti Ti Ti Ti N N N N N N N N N N N N N Ti Ti Ti Ti Ti Ti Ti Ti Ti Ti Ti Ti Ti Mo Mo Mo Mo Mo Mo Mo Mo Mo Mo Mo Mo Mo Mo Mo Mo Mo Mo Mo Mo Mo Mo Mo Mo Mo Mo Mo Mo Mo Mo Mo Mo Mo Mo Mo Mo Mo Mo Mo Mo Mo Mo Mo Mo Mo Mo Mo Mo Mo Mo Mo Mo Mo Mo Mo Mo Mo Mo Mo Mo Mo Mo Mo Mo Mo Mo Mo Mo Pb", "lowest_form_A": [[0.02, 13.75, 18.85], [1.5, 11.16, 18.86], [6.19, 3.46, 18.85], [5.85, 13.73, 18.86], [7.36, 11.15, 18.87], [1.68, 6.02, 18.86], [2.94, 13.74, 18.85], [4.42, 11.15, 18.86], [5.99, 8.58, 18.86], [7.6, 6.03, 18.85], [3.03, 8.58, 18.87], [4.64, 6.02, 18.85], [3.26, 3.46, 18.85], [1.85, 2.61, 20.04], [1.47, 12.88, 20.05], [6.18, 5.19, 20.03], [5.85, 15.46, 20.05], [-0.0, 10.3, 20.05], [1.55, 7.74, 20.03], [4.77, 2.6, 20.05], [4.37, 12.88, 20.05], [5.86, 10.31, 20.04], [7.5, 7.76, 20.02], [2.92, 10.3, 20.05], [4.52, 7.74, 20.02], [3.21, 5.19, 20.02], [-0.44, 14.19, 22.39], [3.23, 3.9, 22.43], [2.43, 6.52, 22.39], [1.53, 9.12, 22.4], [0.56, 11.66, 22.37], [5.93, 3.9, 22.41], [5.13, 6.5, 22.4], [4.26, 9.12, 22.4], [3.32, 11.68, 22.38], [2.31, 14.2, 22.38], [7.82, 6.48, 22.42], [6.98, 9.1, 22.39], [6.07, 11.69, 22.39], [5.07, 14.22, 22.37], [4.37, 12.95, 12.81], [6.01, 10.28, 12.8], [1.4, 12.91, 12.72], [2.97, 10.3, 12.69], [4.66, 7.75, 12.75], [6.18, 5.18, 12.73], [0.06, 10.33, 12.75], [1.69, 7.74, 12.74], [3.27, 5.18, 12.73], [4.7, 2.61, 12.72], [0.34, 5.17, 12.73], [1.8, 2.6, 12.73], [5.8, 15.48, 12.74], [2.94, 12.04, 13.87], [4.51, 9.48, 13.9], [0.01, 12.04, 13.94], [1.58, 9.47, 13.91], [3.17, 6.91, 13.91], [4.69, 4.33, 13.93], [5.89, 12.04, 13.9], [0.22, 6.9, 13.92], [1.77, 4.33, 13.92], [3.25, 1.75, 13.93], [6.11, 6.91, 13.92], [7.61, 4.33, 13.94], [4.36, 14.62, 13.95], [2.9, 13.75, 15.13], [4.45, 11.18, 15.12], [-0.02, 13.75, 15.13], [1.53, 11.19, 15.11], [3.09, 8.62, 15.13], [4.63, 6.05, 15.13], [5.85, 13.74, 15.14], [0.12, 8.62, 15.13], [1.69, 6.05, 15.13], [3.22, 3.47, 15.13], [6.03, 8.61, 15.14], [7.57, 6.04, 15.13], [6.15, 3.46, 15.14], [1.48, 12.89, 16.4], [3.01, 10.32, 16.39], [5.83, 15.46, 16.4], [0.07, 10.32, 16.39], [1.63, 7.75, 16.39], [3.19, 5.17, 16.38], [4.41, 12.89, 16.39], [5.95, 10.32, 16.39], [7.53, 7.75, 16.38], [1.79, 2.6, 16.39], [4.58, 7.75, 16.39], [6.13, 5.18, 16.39], [4.72, 2.6, 16.39], [1.47, 14.6, 17.66], [2.98, 12.02, 17.65], [7.63, 4.32, 17.66], [0.05, 12.02, 17.65], [1.56, 9.44, 17.64], [3.12, 6.88, 17.64], [4.4, 14.6, 17.66], [5.9, 12.01, 17.65], [7.45, 9.44, 17.64], [1.75, 4.31, 17.65], [4.5, 9.44, 17.64], [6.07, 6.88, 17.64], [4.69, 4.32, 17.66], [4.6, 14.1, 1.48], [0.96, 1.24, 1.5], [0.06, 3.81, 1.52], [6.45, 8.96, 1.49], [5.52, 11.54, 1.47], [1.87, 14.1, 1.49], [2.78, 3.81, 1.52], [1.9, 6.39, 1.51], [0.98, 8.97, 1.47], [0.06, 11.54, 1.47], [5.5, 3.81, 1.51], [4.62, 6.39, 1.52], [3.71, 8.96, 1.48], [2.79, 11.54, 1.47], [3.7, 12.82, 3.71], [5.52, 15.38, 3.72], [6.44, 5.09, 3.73], [5.52, 7.67, 3.72], [4.61, 10.24, 3.7], [0.97, 12.82, 3.7], [1.88, 2.52, 3.73], [0.97, 5.09, 3.72], [0.06, 7.67, 3.7], [-0.85, 10.24, 3.71], [4.61, 2.52, 3.73], [3.7, 5.09, 3.73], [2.78, 7.67, 3.71], [1.88, 10.25, 3.71], [2.79, 11.53, 5.94], [4.61, 14.09, 5.96], [5.53, 3.8, 5.97], [4.61, 6.37, 5.95], [3.7, 8.94, 5.92], [0.07, 11.52, 5.95], [0.99, 1.22, 5.97], [0.06, 3.8, 5.95], [6.44, 8.95, 5.93], [5.53, 11.52, 5.92], [1.89, 14.09, 5.96], [2.8, 3.8, 5.96], [1.88, 6.38, 5.96], [0.97, 8.96, 5.94], [1.9, 10.23, 8.17], [3.75, 12.82, 8.17], [4.63, 2.52, 8.2], [3.7, 5.08, 8.19], [2.76, 7.65, 8.15], [-0.81, 10.26, 8.15], [5.56, 15.41, 8.19], [6.44, 5.09, 8.19], [5.51, 7.64, 8.16], [4.58, 10.18, 8.06], [1.04, 12.8, 8.21], [1.9, 2.52, 8.19], [0.97, 5.07, 8.18], [0.03, 7.66, 8.15], [0.97, 8.96, 10.36], [1.99, 14.11, 10.39], [2.8, 3.79, 10.41], [1.8, 6.32, 10.37], [4.72, 14.24, 10.38], [5.56, 3.83, 10.42], [4.53, 6.36, 10.39], [3.59, 8.85, 10.37], [0.23, 11.59, 10.37], [1.07, 1.26, 10.41], [7.3, 6.34, 10.4], [6.41, 8.89, 10.36], [5.01, 11.48, 10.49]], "top_of_the_easiest_route_A": [[0.02, 13.75, 18.85], [1.5, 11.16, 18.86], [6.19, 3.46, 18.85], [5.85, 13.73, 18.86], [7.36, 11.15, 18.87], [1.68, 6.02, 18.86], [2.94, 13.74, 18.85], [4.42, 11.15, 18.86], [5.99, 8.58, 18.86], [7.6, 6.03, 18.85], [3.03, 8.58, 18.87], [4.64, 6.02, 18.85], [3.26, 3.46, 18.85], [1.85, 2.61, 20.04], [1.47, 12.88, 20.05], [6.18, 5.19, 20.03], [5.85, 15.46, 20.05], [-0.0, 10.3, 20.05], [1.55, 7.74, 20.03], [4.77, 2.6, 20.05], [4.37, 12.88, 20.05], [5.86, 10.31, 20.04], [7.5, 7.76, 20.02], [2.92, 10.3, 20.05], [4.52, 7.74, 20.02], [3.21, 5.19, 20.02], [-0.44, 14.19, 22.39], [3.23, 3.9, 22.43], [2.43, 6.52, 22.39], [1.53, 9.12, 22.4], [0.56, 11.66, 22.37], [5.93, 3.9, 22.41], [5.13, 6.5, 22.4], [4.26, 9.12, 22.4], [3.32, 11.68, 22.38], [2.31, 14.2, 22.38], [7.82, 6.48, 22.42], [6.98, 9.1, 22.39], [6.07, 11.69, 22.39], [5.07, 14.22, 22.37], [4.43, 12.86, 12.8], [6.03, 10.3, 12.76], [1.43, 12.88, 12.72], [3.06, 10.23, 12.84], [4.69, 7.73, 12.75], [6.18, 5.16, 12.72], [0.08, 10.27, 12.77], [1.72, 7.72, 12.76], [3.27, 5.15, 12.7], [4.72, 2.58, 12.71], [0.34, 5.17, 12.74], [1.77, 2.6, 12.72], [5.79, 15.44, 12.74], [2.96, 12.02, 13.91], [4.56, 9.45, 13.94], [0.04, 12.02, 13.92], [1.59, 9.44, 13.95], [3.19, 6.88, 13.91], [4.7, 4.29, 13.91], [5.93, 12.02, 13.96], [0.24, 6.88, 13.92], [1.78, 4.31, 13.91], [3.26, 1.73, 13.87], [6.13, 6.88, 13.92], [7.62, 4.3, 13.93], [4.37, 14.59, 13.94], [2.92, 13.73, 15.11], [4.48, 11.17, 15.15], [0.0, 13.74, 15.11], [1.54, 11.17, 15.13], [3.1, 8.59, 15.16], [4.64, 6.02, 15.12], [5.88, 13.75, 15.14], [0.15, 8.6, 15.14], [1.71, 6.02, 15.13], [3.23, 3.44, 15.1], [6.04, 8.6, 15.14], [7.58, 6.03, 15.13], [6.16, 3.44, 15.13], [1.48, 12.88, 16.39], [3.02, 10.3, 16.4], [5.84, 15.46, 16.39], [0.08, 10.31, 16.4], [1.64, 7.73, 16.4], [3.2, 5.16, 16.38], [4.42, 12.88, 16.4], [5.96, 10.3, 16.4], [7.54, 7.73, 16.38], [1.8, 2.59, 16.38], [4.59, 7.72, 16.39], [6.14, 5.16, 16.38], [4.72, 2.59, 16.38], [1.47, 14.6, 17.65], [2.98, 12.02, 17.65], [7.63, 4.31, 17.65], [0.05, 12.02, 17.65], [1.57, 9.44, 17.65], [3.12, 6.87, 17.65], [4.4, 14.59, 17.65], [5.91, 12.01, 17.65], [7.45, 9.43, 17.64], [1.75, 4.31, 17.65], [4.5, 9.43, 17.65], [6.08, 6.87, 17.65], [4.69, 4.31, 17.65], [4.59, 14.12, 1.48], [0.94, 1.25, 1.5], [0.05, 3.83, 1.52], [6.44, 8.98, 1.49], [5.51, 11.56, 1.47], [1.86, 14.11, 1.49], [2.77, 3.82, 1.52], [1.89, 6.4, 1.5], [0.97, 8.99, 1.48], [0.04, 11.55, 1.47], [5.49, 3.83, 1.5], [4.61, 6.41, 1.52], [3.7, 8.98, 1.48], [2.78, 11.56, 1.47], [3.68, 12.85, 3.71], [5.5, 15.42, 3.71], [6.42, 5.12, 3.72], [5.5, 7.7, 3.71], [4.59, 10.28, 3.71], [0.95, 12.85, 3.71], [1.87, 2.55, 3.72], [0.95, 5.13, 3.72], [0.05, 7.7, 3.7], [-0.86, 10.28, 3.71], [4.59, 2.54, 3.73], [3.69, 5.12, 3.72], [2.77, 7.71, 3.71], [1.87, 10.28, 3.7], [2.74, 11.58, 5.94], [4.6, 14.14, 5.93], [5.5, 3.85, 5.94], [4.58, 6.43, 5.94], [3.68, 9.0, 5.94], [0.04, 11.57, 5.93], [0.97, 1.26, 5.97], [0.02, 3.85, 5.94], [6.4, 9.0, 5.95], [5.5, 11.56, 5.92], [1.85, 14.12, 5.99], [2.76, 3.85, 5.94], [1.85, 6.42, 5.94], [0.95, 9.0, 5.93], [1.82, 10.31, 8.11], [3.73, 12.9, 8.1], [4.64, 2.63, 8.11], [3.65, 5.14, 8.17], [2.74, 7.72, 8.15], [-0.86, 10.29, 8.12], [5.57, 15.44, 8.18], [6.38, 5.15, 8.18], [5.47, 7.7, 8.15], [4.56, 10.29, 8.16], [1.82, 2.62, 8.14], [0.92, 5.15, 8.17], [0.03, 7.71, 8.14], [0.92, 8.99, 10.39], [1.44, 13.73, 9.43], [2.72, 3.78, 10.36], [1.78, 6.35, 10.37], [5.61, 11.59, 10.36], [4.56, 14.14, 10.36], [5.45, 3.79, 10.39], [4.51, 6.35, 10.38], [3.66, 8.86, 10.39], [-0.09, 11.63, 10.33], [0.86, 1.31, 10.42], [7.23, 6.38, 10.39], [6.36, 8.95, 10.38], [2.8, 11.6, 10.5]]}, "run_times": ["search for forms and paths on the learned potential PET-MAD, 23 runs (127 to 175 atoms): 2 to 4,448 s each on 8 vCPUs (AMD EPYC 9755).", "search for forms and paths on the learned potential PET-MAD, 2 runs (174 to 176 atoms): 4,211 to 11,588 s each on 16 vCPUs (AMD EPYC 9755).", "force constants on the learned potential PET-MAD, from which DFT's optimiser starts, 16 runs (174 to 175 atoms): 50 to 326 s each on 8 vCPUs (AMD EPYC 9755).", "r²SCAN relaxations of forms, paths and saddles in our DFT code, 22 runs (174 to 175 atoms): 13 to 216 s each on one H100.", "r²SCAN single point, with a search for lower electronic states, in our DFT code, 20 runs (127 to 175 atoms): 35 to 68 s each on one H100.", "PBEsol stresses of the perfect crystal, for its lattice, in our DFT code (1 atoms): 5 s on 16 vCPUs (AMD EPYC).", "PBEsol single point, with a search for lower electronic states, in our DFT code, 9 runs (127 to 175 atoms): 28 to 36 s each on one H100.", "RPBE stresses of the perfect crystal, for its lattice, in our DFT code (1 atoms): 4 s on 16 vCPUs (AMD EPYC).", "RPBE single point, with a search for lower electronic states, in our DFT code, 9 runs (127 to 175 atoms): 19 to 38 s each on one H100.", "r²SCAN single point, with a search for lower electronic states, in our DFT code (175 atoms): 56 s on one H200.", "PBEsol single point, with a search for lower electronic states, in our DFT code (175 atoms): 27 s on one H200.", "RPBE single point, with a search for lower electronic states, in our DFT code (175 atoms): 27 s on one H200.", "r²SCAN relaxations of forms, paths and saddles in our DFT code, 5 runs (127 to 128 atoms): 451 to 1,398 s each on 8 vCPUs (AMD EPYC 9755, AMD EPYC 9845).", "r²SCAN single point, with a search for lower electronic states, in our DFT code (128 atoms): 387 s on 16 vCPUs (AMD EPYC).", "PBEsol single point, with a search for lower electronic states, in our DFT code (128 atoms): 217 s on 16 vCPUs (AMD EPYC).", "RPBE single point, with a search for lower electronic states, in our DFT code (128 atoms): 160 s on 16 vCPUs (AMD EPYC)."]}